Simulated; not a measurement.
{"formula": "Pd3PtBi2", "space_group": "Immm", "property": "plasma frequency and Fermi velocity", "method": {"name": "r²SCAN", "program": "The DFT code and BoltzTraP2 26.3.1", "known_error": "In our tests on 28 metals, its plasma frequencies missed the measured ones by 13% in the median and were mostly too high, most of all in the magnets Fe and FeSn, at 1.7 and 2.6 times the measured."}, "notes": ["BoltzTraP2 interpolated the bands from 2236 irreducible k-points. The sums over the Fermi surface are at 300 K, without spin–orbit coupling. The plasma frequency is Drude's, unscreened. All electrons are taken to have one mean free path λ, which isn't calculated. Correlations that make electrons heavier are left out."], "structure": {"cell": {"a": 4.057, "b": 4.123, "c": 13.796}, "sites": [["Pd", "2a", 0, 0, 0], ["Pd", "4j", 0.5, 0, 0.139], ["Pt", "2c", 0.5, 0.5, 0], ["Bi", "4j", 0.5, 0, 0.3443]], "relaxed_in": "r²SCAN", "starting_structure": "a calculated one from the Alexandria database"}, "values": {"plasma_frequency_eV": 4.2, "rms_fermi_velocity_1e5_m_per_s": 4.67, "resistivity_times_mean_free_path_1e-16_ohm_m2": 14.8, "lowest_plasma_frequency_eV": 3.78, "highest_plasma_frequency_eV": 4.82, "resistivity_times_mean_free_path_along_best_axis_1e-16_ohm_m2": 10.9, "resistivity_times_mean_free_path_along_worst_axis_1e-16_ohm_m2": 18.8}, "ground_state": {"method": "r²SCAN", "program": "dft", "energy_above_hull_meV_per_atom": 62, "magnetic_order": "none"}, "notes_on_the_results": {"notes": ["The plasma frequency is 4.82 eV along c, 3.93 along a and 3.78 along b, with a root mean square of 4.20. On their own k-mesh, these sums have 0.59 states per eV and atom at the Fermi level.", "The resistivity times λ is 10.9 × 10⁻¹⁶ Ω m² along c, 17.2 along a and 18.8 along b, with a harmonic mean of 14.8."]}, "run_times": {"this_property": ["r²SCAN single point with band energies (6 atoms, 392 k-points, bands at 130 k-points): 22 s on 4 vCPUs (AMD EPYC).", "r²SCAN single point with band energies, 7 runs (6 atoms, 392 k-points): from 7 s (bands at 322 k-points) to 20 s (bands at 1,118 k-points) on 16 vCPUs (AMD EPYC), summing to 96 s.", "BoltzTraP2, band interpolation and Boltzmann transport, 4 runs (6 atoms, 6 bands): from 8 s (130 irreducible k-points) to 40 s (2,236 irreducible k-points) on 4 vCPUs (AMD EPYC), summing to 69 s.", "Together these used 32 vCPU-minutes."]}}